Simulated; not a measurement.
{"formula": "BiGa2Se4", "space_group": "P4/nnc", "property": "phonon spectrum", "method": {"name": "harmonic phonons by finite displacements in r²SCAN+rVV10", "program": "The DFT code for the forces and phonopy 4.13 for the interpolation, with our own scripts for the force constants and sums", "known_error": "In our tests of r²SCAN on insulators without moments, the highest optical frequency at Γ, without any longitudinal shift, was typically 1.3% from the measured one (91 crystals) and the entropy at 298 K 1.2% (62), with nine in ten within about 6 and 4%, but one soft polar mode was 30% too low."}, "notes": ["The force constants are from frozen waves at 6 distinct wavevectors, on a superlattice that is at least 15 Å across.", "The LO–TO splitting is from Born charges and ε∞ found by perturbation theory with r²SCAN.", "The sums over the modes are given whether or not the crystal survives to each temperature, and leave out anharmonicity and thermal expansion.", "An instability between the calculated wavevectors could be missed, as could a weak one to a uniform strain.", "The Debye temperature is that of a Debye spectrum with the same mean frequency, and can lie far from the usual one, which rests on the sound waves.", "The dispersion's lines are in the reciprocal axes of the conventional cell, and run from Γ up to the wave that doubles the primitive cell. A point with * is interpolated, which is least sure for the lowest branches, and can make a real mode imaginary. At ζ = 0 the longitudinal modes have their shift for that direction.", "The vibrations are calculated without spin–orbit coupling, which can shift them with such heavy atoms.", "The remaining notes are on the crystal's structure and ground state.", "Without spin–orbit coupling, the gap in r²SCAN+rVV10 of a compound of Pb, Bi or Po can be far wider than the real one, as it is in PbTe and Bi₂Te₃.", "With spin–orbit coupling a gap in r²SCAN+rVV10 is usually too narrow, so it needn't be nearer the real one than the gap without."], "caution": "The crystal's structure or ground state is in some doubt; see the notes after the results.", "values": {"has_imaginary_modes": false, "highest_frequency_cm-1": 296, "optical_frequencies_at_gamma_cm-1": [31, 31, 43, 43, 44, 51, 51, 54, 54, 56, 56, 56, 64, 66, 66, 75, 75, 81, 81, 83, 83, 87, 87, 93, 93, 94, 98, 105, 108, 110, 116, 120, 120, 121, 121, 122, 122, 125, 127, 128, 128, 128, 129, 129, 131, 134, 139, 159, 161, 170, 177, 192, 194, 195, 198, 204, 204, 206, 207, 208, 208, 213, 213, 214, 214, 225, 229, 243, 243, 249, 249, 250, 250, 260, 260, 265, 267, 279, 281, 291, 296], "frequencies_at_zone_boundary_cm-1": {"Z": [21, 21, 21, 21, 39, 39, 48, 48, 48, 48, 53, 53, 53, 53, 70, 70, 72, 72, 72, 72, 73, 73, 81, 81, 81, 81, 90, 90, 90, 90, 111, 111, 116, 116, 121, 121, 121, 121, 122, 122, 128, 128, 128, 128, 128, 128, 135, 135, 140, 140, 148, 148, 184, 184, 184, 184, 202, 202, 203, 203, 205, 205, 205, 205, 214, 214, 214, 214, 241, 241, 244, 244, 244, 244, 257, 257, 257, 257, 268, 268, 285, 285, 291, 291], "X": [28, 28, 36, 36, 42, 42, 47, 47, 53, 53, 54, 54, 56, 56, 57, 57, 72, 72, 74, 74, 77, 77, 80, 80, 88, 88, 89, 89, 97, 97, 103, 103, 111, 111, 114, 114, 121, 121, 123, 123, 126, 126, 131, 131, 134, 134, 140, 140, 145, 145, 160, 160, 172, 172, 192, 192, 195, 195, 205, 205, 206, 206, 207, 207, 214, 214, 214, 214, 227, 227, 248, 248, 254, 254, 261, 261, 262, 262, 268, 268, 270, 270, 289, 289], "R": [28, 28, 35, 35, 47, 47, 50, 50, 51, 51, 56, 56, 57, 57, 65, 65, 71, 71, 72, 72, 74, 74, 78, 78, 81, 81, 88, 88, 90, 90, 105, 105, 113, 113, 119, 119, 122, 122, 122, 122, 131, 131, 132, 132, 139, 139, 143, 143, 143, 143, 145, 145, 183, 183, 184, 184, 200, 200, 200, 200, 207, 207, 207, 207, 214, 214, 214, 214, 240, 240, 241, 241, 248, 248, 256, 256, 263, 263, 265, 265, 280, 280, 286, 286], "M": [41, 41, 42, 42, 43, 43, 46, 46, 52, 52, 57, 57, 58, 58, 58, 58, 72, 72, 74, 74, 74, 74, 80, 80, 87, 87, 91, 91, 92, 92, 101, 101, 103, 103, 116, 116, 119, 119, 123, 123, 133, 133, 138, 138, 140, 140, 144, 144, 146, 146, 159, 159, 172, 172, 192, 192, 196, 196, 204, 204, 205, 205, 208, 208, 213, 213, 215, 215, 227, 227, 251, 251, 260, 260, 260, 260, 262, 262, 264, 264, 270, 270, 284, 284], "A": [42, 42, 44, 44, 46, 46, 48, 48, 56, 56, 56, 56, 59, 59, 66, 66, 67, 67, 69, 69, 72, 72, 77, 77, 83, 83, 85, 85, 92, 92, 102, 102, 105, 105, 116, 116, 124, 124, 128, 128, 138, 138, 140, 140, 142, 142, 142, 142, 143, 143, 146, 146, 182, 182, 183, 183, 201, 201, 202, 202, 205, 205, 208, 208, 212, 212, 216, 216, 240, 240, 241, 241, 251, 251, 258, 258, 265, 265, 268, 268, 279, 279, 279, 279]}, "dispersion_cm-1": {"(ζ, 0, 0)": {"ζ = 0": [0, 0, 0, 31, 31, 43, 44, 44, 51, 52, 54, 54, 56, 56, 56, 64, 66, 66, 75, 78, 81, 81, 83, 83, 87, 93, 93, 93, 94, 98, 105, 108, 110, 116, 120, 121, 121, 122, 122, 125, 127, 128, 128, 128, 129, 129, 131, 134, 139, 146, 159, 161, 170, 177, 192, 194, 195, 198, 204, 204, 206, 207, 207, 207, 213, 213, 214, 214, 225, 229, 243, 249, 249, 250, 250, 260, 260, 265, 265, 267, 279, 281, 291, 296], "ζ = 1/4*": [15, 18, 28, 33, 42, 42, 47, 49, 52, 53, 53, 54, 54, 55, 56, 60, 68, 69, 76, 77, 78, 80, 81, 82, 88, 89, 90, 92, 96, 100, 103, 105, 112, 114, 115, 115, 120, 121, 122, 125, 126, 126, 130, 131, 132, 135, 138, 139, 140, 143, 159, 160, 170, 176, 192, 193, 195, 197, 204, 205, 206, 206, 207, 208, 213, 213, 214, 214, 225, 228, 245, 250, 252, 252, 254, 260, 262, 263, 266, 267, 275, 276, 290, 293], "ζ = 1/2": [28, 28, 36, 36, 42, 42, 47, 47, 53, 53, 54, 54, 56, 56, 57, 57, 72, 72, 74, 74, 77, 77, 80, 80, 88, 88, 89, 89, 97, 97, 103, 103, 111, 111, 114, 114, 121, 121, 123, 123, 126, 126, 131, 131, 134, 134, 140, 140, 145, 145, 160, 160, 172, 172, 192, 192, 195, 195, 205, 205, 206, 206, 207, 207, 214, 214, 214, 214, 227, 227, 248, 248, 254, 254, 261, 261, 262, 262, 268, 268, 270, 270, 289, 289]}, "(ζ, ζ, 0)": {"ζ = 0": [0, 0, 0, 31, 31, 43, 44, 44, 51, 52, 54, 54, 56, 56, 56, 64, 66, 66, 75, 78, 81, 81, 83, 83, 87, 93, 93, 93, 94, 98, 105, 108, 110, 116, 120, 121, 121, 122, 122, 125, 127, 128, 128, 128, 129, 129, 131, 134, 139, 146, 159, 161, 170, 177, 192, 194, 195, 198, 204, 204, 206, 207, 207, 207, 213, 213, 214, 214, 225, 229, 243, 249, 249, 250, 250, 260, 260, 265, 265, 267, 279, 281, 291, 296], "ζ = 1/4*": [25, 26, 37, 41, 42, 42, 46, 48, 52, 53, 54, 54, 55, 57, 58, 59, 70, 71, 74, 76, 76, 80, 81, 81, 88, 88, 89, 93, 94, 99, 101, 104, 109, 113, 113, 115, 118, 118, 122, 123, 124, 131, 133, 136, 138, 138, 138, 140, 141, 141, 160, 162, 171, 174, 192, 193, 195, 196, 205, 205, 205, 206, 207, 208, 213, 213, 214, 215, 226, 228, 247, 252, 253, 254, 256, 259, 263, 264, 266, 266, 272, 273, 288, 290], "ζ = 1/2": [41, 41, 42, 42, 43, 43, 46, 46, 52, 52, 57, 57, 58, 58, 58, 58, 72, 72, 74, 74, 74, 74, 80, 80, 87, 87, 91, 91, 92, 92, 101, 101, 103, 103, 116, 116, 119, 119, 123, 123, 133, 133, 138, 138, 140, 140, 144, 144, 146, 146, 159, 159, 172, 172, 192, 192, 196, 196, 204, 204, 205, 205, 208, 208, 213, 213, 215, 215, 227, 227, 251, 251, 260, 260, 260, 260, 262, 262, 264, 264, 270, 270, 284, 284]}, "(0, 0, ζ)": {"ζ = 0": [0, 0, 0, 31, 31, 43, 43, 44, 51, 51, 54, 54, 56, 56, 57, 64, 66, 66, 75, 75, 81, 81, 83, 83, 87, 87, 93, 93, 94, 98, 105, 108, 110, 116, 120, 120, 121, 121, 122, 122, 125, 127, 128, 128, 128, 129, 129, 131, 134, 139, 159, 161, 170, 177, 192, 194, 195, 198, 204, 204, 206, 207, 207, 207, 213, 213, 214, 214, 229, 243, 243, 249, 249, 250, 250, 260, 260, 262, 265, 267, 279, 281, 291, 296], "ζ = 1/4*": [11, 11, 24, 29, 29, 43, 45, 45, 51, 51, 53, 53, 54, 54, 59, 66, 68, 68, 77, 77, 78, 78, 83, 83, 83, 88, 88, 89, 93, 93, 108, 110, 111, 119, 120, 120, 120, 121, 121, 124, 125, 127, 128, 128, 128, 128, 133, 133, 135, 140, 151, 157, 176, 179, 188, 191, 198, 200, 204, 204, 205, 206, 207, 207, 213, 213, 214, 214, 232, 243, 243, 247, 247, 253, 253, 253, 259, 259, 264, 274, 277, 286, 290, 295], "ζ = 1/2": [21, 21, 21, 21, 39, 39, 48, 48, 48, 48, 53, 53, 53, 53, 70, 70, 72, 72, 72, 72, 73, 73, 81, 81, 81, 81, 90, 90, 90, 90, 111, 111, 116, 116, 121, 121, 121, 121, 122, 122, 128, 128, 128, 128, 128, 128, 135, 135, 140, 140, 148, 148, 184, 184, 184, 184, 202, 202, 203, 203, 205, 205, 205, 205, 214, 214, 214, 214, 241, 241, 244, 244, 244, 244, 257, 257, 257, 257, 268, 268, 285, 285, 291, 291]}}, "density_of_states": {"bin_width_cm-1": 20, "percent_of_modes": [0, 4, 13, 9, 9, 8, 13, 5, 2, 5, 12, 2, 8, 6, 3]}, "mean_frequency_cm-1": 144, "mean_frequency_by_element_cm-1": {"Bi": 74, "Ga": 177, "Se": 145}, "debye_temperature_of_the_mean_frequency_K": 276, "widest_gap_cm-1": 9, "branch_groups": [{"branches": 52, "range_cm-1": [0, 162], "kinetic_energy_percent": {"Se": 58, "Bi": 23, "Ga": 19}}, {"branches": 16, "range_cm-1": [170, 216], "kinetic_energy_percent": {"Se": 73, "Ga": 27}}, {"branches": 16, "range_cm-1": [225, 296], "kinetic_energy_percent": {"Ga": 61, "Se": 39}}], "zero_point_energy_meV_per_atom": 26.8, "vibrational_free_energy_meV_per_atom": {"50 K": 26, "100 K": 20, "200 K": -4, "298 K": -39, "600 K": -191, "1000 K": -451}, "vibrational_entropy_J_per_K_mol_atoms": {"50 K": 6.3, "100 K": 15.7, "200 K": 29.7, "298 K": 38.9, "600 K": 55.9, "1000 K": 68.5}, "isochoric_heat_capacity_J_per_K_mol_atoms": {"50 K": 9.8, "100 K": 17.4, "200 K": 22.4, "298 K": 23.7, "600 K": 24.6, "1000 K": 24.8}, "isochoric_specific_heat_at_298_K_J_per_g_K": 0.25, "mean_on_site_force_constant_N_per_m": {"Bi": 86, "Ga": 158, "Se": 119}, "rms_displacement_along_one_axis_at_298_K_Å": {"Bi": 0.115, "Ga": 0.111, "Se": 0.111}, "rms_displacement_along_one_axis_at_0_K_Å": {"Bi": 0.037, "Ga": 0.045, "Se": 0.045}, "rms_displacement_by_axis_at_298_K_Å": {"Bi": {"c": 0.111, "perpendicular to c": 0.117}, "Ga": {"c": 0.09, "perpendicular to c": 0.121}, "Se": {"c": 0.107, "perpendicular to c": 0.113}}}, "structure": {"origin_choice": 2, "cell": {"a": 7.752, "c": 12.547}, "sites": [["Bi", "4e", 0.25, 0.25, 0.1241], ["Ga", "4c", 0.25, 0.75, 0.75], ["Ga", "4d", 0.25, 0.75, 0], ["Se", "16k", 0.0746, 0.5892, 0.1254]], "relaxed_in": "r²SCAN+rVV10", "starting_structure": "a calculated one from the Materials Project"}, "ground_state": {"method": "r²SCAN+rVV10", "program": "dft", "energy_above_hull_meV_per_atom": 0, "magnetic_order": "none"}, "notes_on_the_results": {"notes": ["The optical frequencies at Γ are without the shift of the longitudinal modes, which takes none above the highest.", "The zone's boundary is listed only where a wave doubles the cell. The softest mode there has 43% of its kinetic energy on Se, 39% on Bi and 18% on Ga, and moves the atoms mostly perpendicular to c. Bi moves furthest.", "The remaining notes are on the crystal's structure and ground state.", "The ground state's band edges weren't searched for again with spin–orbit coupling, so its gap with that may be too wide."]}, "run_times": {"this_property": ["r²SCAN+rVV10 single point, 29 runs: from 37 s (28 atoms, 32 k-points) to 17 min (56 atoms, 16 k-points) on 4 vCPUs, summing to 3.2 h.", "r²SCAN+rVV10 single point, 16 runs: from 46 s (28 atoms, 32 k-points) to 3.5 min (56 atoms, 16 k-points) on 16 vCPUs, summing to 31 min.", "r²SCAN+rVV10 single point, 8 runs: from 5 s (28 atoms, 32 k-points) to 6 s (56 atoms, 16 k-points) on one H100 GPU, summing to 42 s.", "r²SCAN DFPT permittivity and Born charges with their ground state (28 atoms, 36 k-points, further k-points of its own for the field's response): 3.9 min on 4 vCPUs (Intel Xeon Platinum 8488C).", "phonopy, phonon spectrum and thermal properties from given force constants (28 atoms): 3 s on 4 vCPUs (AMD EPYC).", "phonopy, phonon density of states from given force constants (28 atoms): 2 s on 4 vCPUs (AMD EPYC).", "phonopy, phonon dispersion from given force constants (28 atoms): 2 s on 4 vCPUs (AMD EPYC).", "Together these used 21 vCPU-hours and 42 s of an H100."]}}